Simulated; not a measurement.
{"formula": "Mg4TiN4", "space_group": "P-1", "property": "electronic permittivity and Born charges", "method": {"name": "HSE06 perturbation theory, with the ions held, on the structure from r²SCAN", "program": "dft", "known_error": "In our tests of HSE06 on 19 crystals without moments, the electronic permittivity was typically 2% from the measured one, and at worst 35% too low."}, "notes": ["Those differ slightly, which adds to the error of any difference between the runs, and can by itself fail a check.", "The indices and the reflectance, at normal incidence, hold well below the gap and above the vibrations, and the polarisability is by Clausius and Mossotti's relation. A single permittivity is a mean over directions, and the single index and the reflectance follow from the mean electronic permittivity. The principal indices are listed lowest first, and the birefringence is their spread.", "Tensors have x along a and y in the plane of a and b, and a Born tensor is that of the atom at its site's listed position, with a row for each direction of the field. An element's sites are numbered in the structure's order.", "The structure's stability wasn't tested in HSE06.", "The remaining notes are on the crystal's structure and ground state.", "The gap in r²SCAN is typically 20 to 30% too narrow, by our tests."], "caution": "Some of these results are doubtful; see the notes after them.", "values": {"electronic_permittivity": 5.14, "refractive_index": 2.27, "principal_refractive_indices": [2.242, 2.249, 2.313], "birefringence": 0.071, "reflectance_below_the_gap": 0.151, "electronic_polarisability_Å3_per_formula_unit": 14.8, "electronic_permittivity_tensor": [[5.08, 0.01, -0.08], [0.01, 5.03, -0.02], [-0.08, -0.02, 5.33]], "born_charges_e": [{"site": "Mg1", "mean": 2.02, "tensor": [[1.97, -0.2, -0.02], [-0.19, 2.18, -0.04], [0.16, 0.17, 1.92]]}, {"site": "Mg2", "mean": 2.17, "tensor": [[1.86, 0.07, -0.04], [0.17, 2.52, -0.26], [0.11, -0.24, 2.13]]}, {"site": "Mg3", "mean": 1.9, "tensor": [[2.24, 0.19, -0.25], [0.11, 1.33, 0.18], [-0.11, 0.21, 2.14]]}, {"site": "Mg4", "mean": 1.96, "tensor": [[2.08, 0.02, 0.22], [0.01, 2.09, 0.15], [-0.18, -0.12, 1.71]]}, {"site": "Ti", "mean": 3.01, "tensor": [[2.75, -0.02, -0.36], [-0.06, 2.63, -0.14], [-0.3, -0.17, 3.65]]}, {"site": "N1", "mean": -2.69, "tensor": [[-3.29, -0.83, -0.24], [-0.81, -2.57, -0.25], [-0.26, -0.18, -2.19]]}, {"site": "N2", "mean": -2.78, "tensor": [[-2.2, 0.36, 0.51], [0.47, -3.18, -0.68], [0.25, -0.78, -2.96]]}, {"site": "N3", "mean": -2.86, "tensor": [[-2.67, -0.24, 0.73], [-0.22, -2.38, 0.46], [0.9, 0.59, -3.53]]}, {"site": "N4", "mean": -2.74, "tensor": [[-2.73, 0.65, -0.55], [0.51, -2.62, 0.58], [-0.59, 0.51, -2.87]]}]}, "structure": {"cell": {"a": 5.424, "b": 5.443, "c": 8.218, "alpha": 70.68, "beta": 83.59, "gamma": 68.87}, "sites": [["Mg", "2i", 0.2267, 0.3235, 0.2957], ["Mg", "2i", 0.2366, 0.5549, 0.9259], ["Mg", "2i", 0.242, 0.9793, 0.0867], ["Mg", "2i", 0.2548, 0.7401, 0.5028], ["Ti", "2i", 0.2222, 0.1072, 0.7301], ["N", "2i", 0.0063, 0.9148, 0.696], ["N", "2i", 0.01, 0.309, 0.8792], ["N", "2i", 0.3404, 0.3196, 0.5267], ["N", "2i", 0.4929, 0.8088, 0.8915]], "relaxed_in": "r²SCAN", "starting_structure": "a calculated one from the Materials Project"}, "ground_state": {"method": "r²SCAN", "program": "dft", "energy_above_hull_meV_per_atom": 34, "magnetic_order": "none"}, "notes_on_the_results": {"notes": ["The field's k-mesh was a little too coarse. So HSE06's response is corrected by two thirds of the change that r²SCAN shows from that mesh to a converged one, since HSE06's electronic permittivity changed by about that share in our tests. Uncorrected, the mean electronic permittivity is 5.11."]}, "run_times": {"this_property": ["HSE06 single point (18 atoms, 24 k-points): 18 s on 16 vCPUs (AMD EPYC).", "HSE06 DFPT permittivity and Born charges with their ground state (18 atoms, 24 k-points): 17 min on 16 vCPUs (Intel Xeon).", "r²SCAN DFPT permittivity and Born charges with their ground state (18 atoms, 24 k-points): 57 s on 16 vCPUs (AMD EPYC).", "r²SCAN DFPT permittivity and Born charges with their ground state (18 atoms, 75 k-points, further k-points of its own for the field's response): 27 s on 16 vCPUs (AMD EPYC).", "Together these used 4.9 vCPU-hours."]}}